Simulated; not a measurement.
{"formula": "Sr2Ag2SeSF2", "space_group": "P4mm", "property": "large polarons", "method": {"name": "r²SCAN, by Fröhlich's model and Feynman's solution of it, from the band masses, the Born charges and the vibrations at Γ", "program": "dft", "known_error": "In our tests on six simple semiconductors and halides, the electrons' coupling lay within 20% of the value that follows from measurements in five (listed by Devreese, arXiv:cond-mat/0004497) and was half of it in CuCl (whose measured phonon we took from memory), and holes, edges of d or f bands and compounds of Pb, Bi or Po weren't tested."}, "notes": ["Spin–orbit coupling is left out. Where an edge is made of the levels of Se, other than s levels, it can change that carrier's mass severalfold, and the other values change with the mass.", "Masses are in electron masses, at the polar phonons' energy from each band edge, and α is the Fröhlich coupling. The model leaves out short-range forces, which can trap a carrier whatever its α.", "The remaining notes are on the crystal's structure and ground state.", "r²SCAN puts Cu's and Ag's filled d levels too high, so such a compound's gap is typically 0.6 to 1.1 eV too narrow, and can close."], "values": {"electron_frohlich_coupling": 2.02, "electron_polaron_binding_meV": 55, "electron_polaron_mass_m_e": 0.51, "hole_frohlich_coupling": 4.27, "hole_polaron_binding_meV": 124, "hole_polaron_mass_m_e": null, "mean_longitudinal_polar_phonon_meV": 26}, "structure": {"cell": {"a": 4.113, "c": 9.226}, "sites": [["Ag", "2c", 0.5, 0, 0], ["Sr", "1a", 0, 0, 0.3355], ["Sr", "1b", 0.5, 0.5, 0.6381], ["Se", "1a", 0, 0, 0.7975], ["S", "1b", 0.5, 0.5, 0.1881], ["F", "2c", 0.5, 0, 0.4876]], "relaxed_in": "r²SCAN", "starting_structure": "a calculated one from the Open Quantum Materials Database"}, "ground_state": {"method": "r²SCAN", "program": "dft", "energy_above_hull_meV_per_atom": 1, "magnetic_order": "none"}, "notes_on_the_results": {"notes": ["ε∞ is 4.89 and ε₀ is 17.2, and 1/ε∞ − 1/ε₀, as a mean over directions, is 0.146. The longitudinal polar modes that screen most lie between 14 and 44 meV. One mean stands for them only roughly.", "Electrons, at Γ: the conductivity mass is 0.34, and α uses ⟨√m⟩² = 0.34. Summed over the polar modes, α is 2.02, and with a mean phonon of 26 meV the length √(ħ/2mω) is 20.7 Å. The polaron is bound by 54.6 meV, and its mass is 0.51.", "Holes, at Γ: the conductivity mass is 1.2, and α uses ⟨√m⟩² = 1.6, over 2 bands. Summed over the polar modes, α is 4.27, and with a mean phonon of 27 meV the length √(ħ/2mω) is 9.5 Å. The polaron is bound by 124 meV, and its mass is 4.8. With the band's anisotropy, the coupling adds to the polaron's mass, to first order, as α = 5.42 would in a round band. The bands' mixing, which is left out, would make the polaron heavier. By direction and band, the masses run from about 0.28 to 42 or more, so one mass stands for them only roughly. The conductivity mass and the polaron's mass are unsure, since they depend on how the band is interpolated and averaged between the calculated directions. The band is no ellipsoid, and by a rough estimate its warping could change the polaron's mass by over a fifth. So the polaron's mass counts as no value.", "Each band within 0.12 eV of an edge is calculated out to 0.4 Å⁻¹ from it, and interpolated smoothly between the calculated directions. The conductivity mass is from the carriers' mean squared speed in those bands, by Boltzmann's weights. Their kT is set to two fifths of the phonons' energy, so that a parabolic band's current would be carried at that energy.", "For the coupling and the range of masses, a band is taken as a parabola in each direction, which understates α and the polaron's mass where it flattens further out. Where it doesn't reach the phonons' energy, the parabola is fitted where it comes nearest to that, and is rough. In the coupling, a split-off band counts by its Boltzmann factor at 300 K, or is left out if it's over 0.04 eV away and flat in some direction. A polaron's mass is the conductivity mass times the factor that Feynman's whole solution gives for the ellipsoid that best fits its band."]}, "run_times": {"this_property": ["r²SCAN DFPT Γ-point phonons, permittivity and Born charges with their ground state (8 atoms, 100 k-points, further k-points of its own for the field's response): 41 s on 16 vCPUs (AMD EPYC).", "r²SCAN single point with band energies (8 atoms, 64 k-points, bands at 49 k-points): 12 s on 4 vCPUs (AMD EPYC).", "Together these used 12 vCPU-minutes."]}}